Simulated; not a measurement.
{"formula": "Ti2N", "space_group": "P-31m", "property": "relaxed structure and formation energy", "method": {"name": "r²SCAN", "program": "dft", "known_error": "On compounds other than oxides and halides in our tests, it missed measured formation enthalpies by 0.06 eV per atom and volumes by 1.6% on average. Its competing phases and elements may have used any of our builds. Put on one zero, their energies agreed within 0.13 meV per atom in nine of ten, but about one magnetic run in fifty ended in another state."}, "notes": ["A learned potential took the relaxation's first steps, and DFT finished it. No distortion of lower symmetry was looked for, except any that an order of spins or orbitals brings, so the crystal may be unstable against one.", "The hull is built from a list of measured and predicted phases of these elements, in the same method. Most of those were relaxed by a learned potential and then loosely by DFT, which in a few left the potential's cell as it was.", "In our tests the cohesive energies of 22 transition metals missed by 0.4 eV per atom on average, and a compound carries its elements' errors in proportion.", "The states at the Fermi level are averaged over about 0.1 eV.", "A label such as N1 counts that element's sites, in the structure's order.", "The formation energy is relative to ω-Ti (lower in r²SCAN than its usual form) and N₂ molecules."], "structure": {"cell": {"a": 5.16, "c": 4.752}, "sites": [["Ti", "6k", 0.3329, 0, 0.2527], ["N", "1a", 0, 0, 0], ["N", "2d", "1/3", "2/3", 0.5]], "relaxed_in": "r²SCAN", "before_relaxation": {"source": "a calculated one from the Alexandria database", "space_group": "P-31m", "cell": {"a": 5.179, "c": 4.776}, "sites": [["Ti", "6k", 0.3329, 0, 0.2534], ["N", "1a", 0, 0, 0], ["N", "2d", "1/3", "2/3", 0.5]]}}, "values": {"formation_energy_eV_per_atom": -1.391, "energy_above_hull_meV_per_atom": 66, "cohesive_energy_eV_per_atom": 6.11, "band_gap_eV": 0.0, "states_at_fermi_level_per_eV_per_atom": 0.7, "unenhanced_sommerfeld_coefficient_mJ_per_K2_per_mol_of_atoms": 1.65, "density_g_per_cm3": 4.99, "volume_Å3_per_atom": 12.17, "magnetic_order": "none", "dimensions_of_bonding": 3, "is_polar": false, "nearest_neighbours_Å": {"Ti–N": 2.08}, "neighbours": {"Ti": "3 N (2 at 2.08 and 1 at 2.10 Å) and 12 Ti at 2.91 to 2.98 Å", "N1": "6 Ti at 2.10 Å [NTi₆ octahedron]", "N2": "6 Ti at 2.08 Å [NTi₆ octahedron]"}, "lowest_mixture_of_other_formulas": [{"formula": "Ti5N2", "space_group": "C2/c", "share_of_atoms": 0.583, "formation_energy_eV_per_atom": -1.22, "structure_is_from": "Alexandria"}, {"formula": "Ti3N2", "space_group": "R-3m", "share_of_atoms": 0.417, "formation_energy_eV_per_atom": -1.665, "structure_is_by_analogy": true}], "energy_above_that_mixture_meV_per_atom": 14}, "measured": ["Measured on Ti2N (P42/mnm): density 4.913 g/cm³ (X-ray density).", "Measured on Ti2N (P42/mnm): formation enthalpy -397.4 kJ/mol (handbook value quoted as experimental).", "Measured on Ti2N (P42/mnm): formation enthalpy -397.4 kJ/mol, or -1.373 eV/atom (handbook value quoted as experimental).", "Measured on Ti2N (I41/amd): volume 12.58 Å³/atom (diffraction)."], "notes_on_the_results": {"notes": ["Through its 3 N, Ti shares an edge with 1 Ti, and corners with 13 Ti (Ti–N–Ti 89 to 180°).", "The crystal lies 66 meV per atom above another structure of this formula, a measured one (COD 1100031) in space group P4_2/mnm. That structure has a formation energy of −1.458 eV per atom and 12.3 Å³ per atom, and is listed with 6 atoms in its primitive cell. On its own mesh of k-points, that structure's gap is zero in r²SCAN.", "No lower state came from starting with parallel or opposed spins."]}, "run_times": {"relaxation_and_ground_state": ["The learned potential PET-MAD, first guess at the structure, which DFT may not use (9 atoms): 12 s on 4 vCPUs (Intel Xeon).", "r²SCAN single point, 8 runs (9 atoms): from 7 s (392 k-points, light settings) to 19 s (324 k-points, spin-polarised, light settings) on 4 vCPUs (AMD EPYC), summing to 97 s.", "r²SCAN single point, 4 runs (spin-polarised, light settings): from 7 s (18 atoms, 196 k-points) to 11 s (9 atoms, 324 k-points) on 16 vCPUs (AMD EPYC), summing to 36 s.", "r²SCAN relaxation (9 atoms, 392 k-points, 6 steps): 10 s on 16 vCPUs (AMD EPYC).", "r²SCAN single point with band energies (9 atoms, 8×8×8 k-mesh, bands at 266 k-points): 9 s on 16 vCPUs (AMD EPYC).", "Together these used 22 vCPU-minutes."]}}